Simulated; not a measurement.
{"formula": "Ta2Te", "space_group": "P4/nmm", "property": "orbital make-up of the electronic states", "method": {"name": "r²SCAN+rVV10, with Löwdin's projections of the states", "program": "our DFT code", "known_error": "In our tests on 61 crystals, our DFT code and VASP agreed within 0.05 eV on a centre and 1 point on a share nine times in ten, but another choice of orbitals often changes a share by 10 to 60% of itself, and typically moves a centre by 0.1 eV, or by 0.3 for an early metal's d and 0.7 for a metal's p."}, "notes": ["Our DFT code projects the states on free atoms' orbitals, made orthogonal by Löwdin's method, and our own script averages over energy, so counts and shares are approximate.", "A shell's centre is the mean energy of the middle 80% of its filled states, over all its element's atoms, and its marks are the means around their 10% and 90% points. Its count includes its share of the bonds, so a formally empty shell has one too.", "Energies are from the Fermi level, and states are counted down to −17 eV. A shell may have gaps between its marks, so its centre is a mean and needn't be a level. Weight in a distant band can pull a mark far out, and the centre too.", "Densities of states are of both spins, and are converged to about 5%, except beside narrow peaks and in dips. Those at the Fermi level are averaged over about 0.1 eV, so beside a steep edge they take in its tail.", "The rest of the states lies in shells that aren't named, such as most elements' outer s, or in no orbital, as between the atoms. Most metals' empty p shells aren't projected on, so their neighbours' counts and shares take in part of that weight.", "These states are calculated without spin–orbit coupling, which would split Ta 5d and Te 5p."], "structure": {"origin_choice": 2, "cell": {"a": 3.447, "c": 10.876}, "sites": [["Ta", "2c", 0.25, 0.25, 0.0704], ["Ta", "2c", 0.25, 0.25, 0.7891], ["Te", "2c", 0.25, 0.25, 0.3513]], "relaxed_in": "r²SCAN+rVV10", "starting_structure": "a calculated one, made by putting other elements into a structure from the Materials Project or the Crystallography Open Database and relaxing it with the learned potential PET-OMat"}, "values": {"filled_shells": {"Ta 5d": {"electrons_per_atom": 4.1, "centre_eV": -2.44, "lower_mark_eV": -5.2, "upper_mark_eV": -0.7}, "Te 5s": {"electrons_per_atom": 1.8, "centre_eV": -12.31, "lower_mark_eV": -13.6, "upper_mark_eV": -6.5}, "Te 5p": {"electrons_per_atom": 4.2, "centre_eV": -4.23, "lower_mark_eV": -6.6, "upper_mark_eV": -1.7}}, "states_at_the_fermi_level_per_eV_per_atom": 0.82, "mean_states_per_eV_per_atom_in_ranges_from_the_fermi_level": {"−1.5 to 0 eV": 0.62, "−0.3 to 0 eV": 0.46, "0 to 0.3 eV": 0.8, "0 to 1.5 eV": 0.62}, "shares_at_the_fermi_level_percent": {"Ta 5d": 80, "Te 5p": 12, "Te 5s": 1, "the rest": 7}, "states_at_the_fermi_level_per_eV_per_atom_of_its_element": {"Ta 5d": 0.97, "Te 5s": 0.03, "Te 5p": 0.29}}, "ground_state": {"method": "r²SCAN+rVV10", "program": "our DFT code", "energy_above_hull_meV_per_atom": 2, "magnetic_order": "none"}, "notes_on_the_results": {"notes": ["Within 1.5 eV of the Fermi level the density of states, per eV and atom and averaged over about 0.1 eV, is highest (0.99) at the lower end of that range. Within 1.5 eV of the Fermi level it is lowest (0.38) at −0.30 eV."]}, "run_times": {"this_property": ["Our DFT code, r²SCAN+rVV10 single point with density of states (6 atoms, 400 k-points, 2,166-point k-mesh for the density of states): 10 s on 16 vCPUs (AMD EPYC)."]}}